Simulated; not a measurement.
{"formula": "Ba3Rh2HfO9", "space_group": "P-3m1", "property": "magnetic moments under pressure", "method": {"name": "r²SCAN, from cells of slightly less and more volume with the shape and atoms relaxed, at 0 K", "program": "dft", "known_error": "In our tests of r²SCAN on three strongly magnetic metals, the net moment's fall with pressure was within 12% of the measured one in two of them, but three times too small in YFe₂, and in 29 crystals whose d ln m/d ln V was 1 or more, another meta-GGA found no magnetic order in half, and typically differed by a factor of two in the rest."}, "notes": ["The values leave out spin–orbit coupling.", "The remaining notes are on the crystal's structure and ground state.", "Without a U, r²SCAN can turn an insulating oxide or halide with moments into a metal.", "The magnetic orders were compared without spin–orbit coupling, which is strong on Rh, and can change which is lowest.", "r²SCAN can give a metal moments that are too large, or that the real one lacks, and can choose the wrong order."], "caution": "The crystal's structure or ground state is in some doubt; see the notes after the results.", "values": {"log_moment_slope_with_log_volume": 0.11, "hydrostatic_bulk_modulus_GPa": 172}, "structure": {"cell": {"a": 5.732, "c": 7.038}, "sites": [["Ba", "1a", 0, 0, 0], ["Ba", "2d", "1/3", "2/3", 0.3226], ["Rh", "2d", "1/3", "2/3", 0.835], ["Hf", "1b", 0, 0, 0.5], ["O", "3e", 0.5, 0, 0], ["O", "6i", 0.17, 0.83, 0.6697]], "relaxed_in": "r²SCAN", "starting_structure": "a calculated one from the Alexandria database"}, "ground_state": {"method": "r²SCAN", "program": "dft", "energy_above_hull_meV_per_atom": 39, "magnetic_order": "ferromagnetic"}, "notes_on_the_results": {"notes": ["With 2% less and more volume (steps of 0.02 in ln V), and the shape and atoms relaxed, in the same magnetic order, the pressure changes by +3.61 and −3.28 GPa, which is a bulk modulus of 172 GPa. Each 1% of volume changes a by 0.33% and c by 0.34%.", "The integral of the spin density's size, which is 0.14 μB per atom, changes by −0.22% when squeezed and by +0.23% when stretched, so d ln m/d ln V is 0.11. The net moment doesn't change.", "The remaining notes are on the crystal's structure and ground state.", "The Rh ions lie on a symmetry axis and, by a rough count from the net moment, may have their d level partly filled. Uniform strains that split it led to no clearly lower state, but no run started from a Jahn–Teller distortion that alternates from ion to ion. So r²SCAN could have missed a gap that needs such a distortion, or an order of the orbitals or charges.", "The ground state's Fermi level lies about 0.3 eV below a gap of about 0.4 eV, with 2 holes between them for every 15 atoms."]}, "run_times": {"this_property": ["r²SCAN relaxation in a fixed cell, 5 runs (15 atoms, 525 k-points, spin-polarised): from 13 s (1 step) to 81 s (5 steps) on 16 vCPUs, summing to 3.4 min."]}}